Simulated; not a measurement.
{"material": "amorphous SiO₂/largely crystalline HfO₂ with an oxide layer of 50% Na and 50% Nb", "family": "dipole layers between amorphous silica and largely crystalline hafnia", "design": {"dopant": "Na", "codopant": "Nb", "share": 50}, "added_cations_1e14_per_cm2": {"Na": 3.63, "Nb": 3.63}, "method": "Learned potentials made this structure. NEP89 quenched the two films, and PET-MAD relaxed them, and then, with every mass set to 25 u, melted the middle of the stack at 5000 K, held it at 3200 K for 4.5 ps, cooled it to 1400 K in 9 ps and then to 100 K, and relaxed it. r²SCAN at 500 eV (PAW, Γ point, dipole correction) then relaxed it for up to 12 steps, towards 0.12 eV/Å. Atoms tagged 0 stayed where the potentials put them, and those tagged 2 moved as one body. The undoped stacks' and crystalline oxides' values were calculated beforehand in the DFT code, with the same PAW files. A threshold shift is the vacuum step of a blank, which is the same stack with a layer of HfO₂, less this stack's.", "check_against_measurements": "This method missed its check: for six elements, differences between mean shifts were 0.32 V off, where 0.25 was allowed and predicting no change gives 0.44. That supports a large change's direction, and not its size. The other quantities are unchecked. No measured shift was compared for Na. No measured shift was compared for Nb.", "limits": "There is no silicon channel, gate metal or fixed charge, and the layer was put at the interface by hand. The potentials have no explicit long-range electrostatics. PET-MAD's energies favour large dipoles more than r²SCAN's do, so it probably exaggerates differences between layers. The slab's free faces can set its gap. The melt's height is fixed by an assumed volume for each oxide, which the added thickness mostly repeats.", "note": "This is one small glass. Its step scatters from glass to glass by 0.6 to 1.2 V, depending on the layer, so only the mean of many is a prediction. A state's shares are as the DFT code divides it among the atoms, and another division would give other shares.", "zero_of_the_shifts": "The blank only adds HfO₂ to HfO₂, which should shift nothing, yet its vacuum step lies 0.26 ± 0.05 V from that of the stack with no layer, for an unknown cause. So the zero of these shifts is unsure by about that much, and those from the blank were mostly more negative than the measured ones.", "threshold_shift_of_all_cells_V": {"mean": -1.181, "standard_error": 0.086, "cells": 126, "mean_from_the_stack_with_no_layer": -0.92}, "r2SCAN": {"vacuum_step_hafnia_less_silica_eV": -0.626, "slab_gap_eV": 3.734, "highest_filled_state_shares": {"Si": 0.0, "O": 0.94, "Hf": 0.05, "Nb": 0.0, "Na": 0.0}, "lowest_empty_state_shares": {"Si": 0.0, "O": 0.35, "Hf": 0.06, "Nb": 0.58, "Na": 0.01}, "threshold_shift_V": -0.99, "largest_force_left_eV_per_angstrom": 0.096, "dopants": {"Na": {"effective_coordination_number": 3.86, "oxygen_bond_angstrom": 2.369, "share_of_its_oxygens_on_Si": 0.21, "share_of_its_oxygens_on_Hf": 0.57}, "Nb": {"effective_coordination_number": 4.48, "oxygen_bond_angstrom": 1.917, "share_of_its_oxygens_on_Si": 0.0, "share_of_its_oxygens_on_Hf": 0.76}}, "Si_O_Si_bridges": 47, "oxygens_on_one_Si": 2, "O_O_bonds": 0}, "structure_from_the_learned_potentials": {"cell_angstrom": [10.5, 10.5, 29.0], "elements": "Si O Si O O O O O O Si O O O O Si Si O Si O Si O O O O Si O Si Si O O Si O O Si Si Si O O O Si O Si O O O Si Si Si Si O O O O O O O O O O O Si Si O O Si O O Si O O O O Hf O O O O O O O O O O O Hf Hf Hf O Hf O O O O O Hf Hf O O Hf O Hf O O O Hf O O O O Hf Hf O O Hf O O O O Hf Hf O O Hf Hf O O Hf O O Hf O O O Hf Hf O O O Hf O Hf O Hf O O Nb O Na O O Na Nb O O Na O O O O O Nb O Na Nb", "tags": "11101010110010101110000110000110000010011010110111100110111000100001110011112122211211121222111221212222121122212221211121121112211112211221222211111111111111111111", "positions_angstrom": [[5.232, 9.421, 11.379], [10.245, 0.996, 10.193], [2.567, 8.813, 11.462], [9.895, 1.526, 6.168], [6.06, 2.353, 12.242], [2.95, 8.216, 5.445], [4.022, 8.728, 12.232], [3.954, 6.67, 8.87], [8.501, 1.79, 12.104], [9.821, 0.961, 11.765], [7.539, 0.433, 5.399], [5.524, 9.154, 5.37], [1.58, 7.544, 11.735], [8.316, 4.594, 7.811], [7.999, 9.458, 11.222], [4.426, 3.384, 8.693], [7.985, 4.218, 12.651], [7.245, 4.429, 9.013], [1.933, 2.148, 10.512], [0.412, 2.685, 6.71], [1.203, 8.597, 7.357], [1.874, 0.763, 8.335], [1.94, 2.366, 6.294], [7.367, 5.797, 9.84], [8.214, 6.59, 10.951], [10.326, 4.081, 6.145], [7.068, 9.426, 5.84], [8.041, 10.284, 8.44], [0.317, 2.795, 8.339], [5.45, 8.555, 10.026], [2.002, 1.374, 11.949], [9.375, 7.399, 7.391], [2.1, 6.208, 6.94], [9.219, 7.242, 5.773], [4.06, 9.236, 6.1], [2.875, 1.327, 7.145], [0.545, 1.576, 12.663], [3.12, 4.274, 8.365], [8.546, 5.795, 5.448], [7.507, 3.011, 11.753], [6.655, 9.523, 12.182], [1.636, 7.568, 6.167], [8.252, 8.117, 10.409], [5.764, 4.244, 8.34], [7.496, 3.266, 10.142], [4.687, 1.971, 11.48], [8.265, 1.59, 6.276], [4.174, 8.241, 9.077], [0.643, 6.886, 10.538], [4.517, 2.993, 10.261], [7.645, 10.457, 9.988], [0.289, 7.352, 5.24], [3.415, 0.221, 6.101], [9.804, 6.142, 11.068], [2.895, 8.836, 9.875], [9.588, 9.929, 8.104], [7.4, 6.736, 12.301], [4.798, 0.432, 10.974], [9.304, 9.935, 12.068], [7.849, 1.303, 7.855], [10.303, 8.498, 8.154], [2.657, 5.803, 8.414], [1.519, 5.922, 9.577], [7.112, 9.356, 7.472], [8.732, 4.411, 6.267], [4.313, 8.902, 7.651], [8.168, 8.371, 5.239], [0.939, 1.669, 9.319], [1.972, 10.251, 11.849], [0.18, 8.156, 9.665], [4.19, 2.051, 7.791], [7.878, 3.098, 5.774], [4.193, 10.068, 18.41], [7.724, 6.002, 20.14], [0.634, 6.119, 20.065], [7.681, 3.297, 19.705], [0.708, 4.339, 23.76], [1.733, 3.488, 15.038], [4.209, 4.34, 23.76], [0.708, 9.588, 23.761], [9.46, 1.93, 21.751], [0.722, 3.349, 19.743], [4.282, 2.3, 15.783], [7.709, 9.587, 23.76], [7.392, 5.654, 13.944], [4.192, 4.914, 18.429], [5.973, 7.497, 19.773], [4.21, 9.588, 23.76], [2.324, 7.587, 19.573], [5.96, 9.905, 21.941], [5.957, 1.932, 21.751], [9.46, 9.905, 21.94], [7.634, 8.567, 19.529], [10.34, 8.797, 16.646], [0.632, 4.93, 18.347], [2.458, 8.438, 23.331], [4.206, 7.148, 23.698], [6.022, 6.125, 18.317], [9.46, 3.188, 23.333], [5.79, 0.73, 18.073], [4.21, 5.773, 22.23], [7.711, 4.338, 23.761], [7.712, 7.146, 23.701], [4.21, 1.898, 23.707], [9.31, 7.53, 19.763], [2.459, 4.657, 21.942], [4.261, 8.59, 19.815], [2.469, 8.954, 18.032], [9.46, 4.652, 21.938], [5.96, 3.188, 23.334], [9.46, 8.437, 23.332], [7.716, 0.88, 20.137], [0.709, 7.146, 23.704], [4.211, 0.526, 22.235], [2.453, 7.184, 21.747], [4.247, 6.056, 20.124], [0.71, 1.897, 23.706], [4.199, 0.763, 20.136], [7.721, 4.765, 18.351], [0.794, 10.237, 17.912], [2.461, 1.935, 21.752], [2.674, 0.986, 18.063], [9.424, 2.077, 19.556], [2.459, 3.19, 23.335], [0.796, 0.783, 19.974], [0.439, 8.633, 19.412], [2.421, 2.219, 19.674], [5.96, 4.655, 21.942], [5.96, 7.181, 21.749], [6.006, 2.029, 19.569], [7.307, 5.057, 16.189], [9.464, 3.674, 17.948], [9.309, 6.26, 18.17], [7.71, 0.523, 22.233], [0.709, 5.775, 22.231], [9.563, 0.82, 18.008], [2.349, 3.596, 17.762], [7.709, 1.896, 23.703], [0.711, 0.525, 22.234], [5.938, 3.581, 17.886], [7.712, 5.772, 22.231], [9.462, 7.18, 21.749], [5.959, 8.438, 23.33], [2.46, 9.909, 21.943], [6.009, 7.079, 14.594], [5.928, 3.432, 15.797], [7.19, 2.196, 15.476], [7.676, 9.994, 17.763], [1.127, 0.96, 16.141], [2.461, 6.078, 18.289], [9.502, 2.191, 16.026], [9.583, 7.136, 16.269], [7.717, 7.674, 16.717], [4.521, 5.53, 16.446], [6.539, 0.69, 13.929], [3.413, 1.939, 12.536], [5.792, 4.334, 14.21], [5.169, 8.555, 17.215], [9.091, 6.677, 14.552], [0.488, 5.853, 16.449], [5.895, 7.018, 16.41], [4.18, 3.294, 19.688], [2.465, 5.626, 15.341], [2.404, 2.357, 16.194]]}, "structure_after_r2SCAN": {"cell_angstrom": [10.5, 10.5, 29.0], "elements": "Si O Si O O O O O O Si O O O O Si Si O Si O Si O O O O Si O Si Si O O Si O O Si Si Si O O O Si O Si O O O Si Si Si Si O O O O O O O O O O O Si Si O O Si O O Si O O O O Hf O O O O O O O O O O O Hf Hf Hf O Hf O O O O O Hf Hf O O Hf O Hf O O O Hf O O O O Hf Hf O O Hf O O O O Hf Hf O O Hf Hf O O Hf O O Hf O O O Hf Hf O O O Hf O Hf O Hf O O Nb O Na O O Na Nb O O Na O O O O O Nb O Na Nb", "tags": "11101010110010101110000110000110000010011010110111100110111000100001110011112122211211121222111221212222121122212221211121121112211112211221222211111111111111111111", "positions_angstrom": [[5.23, 9.425, 11.388], [10.233, 0.996, 10.187], [2.564, 8.813, 11.456], [9.895, 1.526, 6.168], [6.064, 2.359, 12.214], [2.95, 8.216, 5.445], [4.015, 8.732, 12.23], [3.954, 6.67, 8.87], [8.497, 1.791, 12.106], [9.818, 0.962, 11.76], [7.539, 0.433, 5.399], [5.524, 9.154, 5.37], [1.577, 7.549, 11.723], [8.316, 4.594, 7.811], [7.995, 9.426, 11.237], [4.426, 3.384, 8.693], [7.96, 4.237, 12.584], [7.248, 4.422, 9.023], [1.921, 2.152, 10.511], [0.412, 2.685, 6.71], [1.203, 8.597, 7.357], [1.874, 0.763, 8.335], [1.94, 2.366, 6.294], [7.37, 5.736, 9.943], [8.212, 6.534, 11.071], [10.326, 4.081, 6.145], [7.068, 9.426, 5.84], [8.041, 10.284, 8.44], [0.317, 2.795, 8.339], [5.445, 8.554, 10.035], [1.998, 1.373, 11.945], [9.375, 7.399, 7.391], [2.1, 6.208, 6.94], [9.219, 7.242, 5.773], [4.06, 9.236, 6.1], [2.875, 1.327, 7.145], [0.54, 1.572, 12.659], [3.12, 4.274, 8.365], [8.546, 5.795, 5.448], [7.502, 3.01, 11.71], [6.651, 9.524, 12.191], [1.636, 7.568, 6.167], [8.228, 8.053, 10.491], [5.764, 4.244, 8.34], [7.511, 3.209, 10.093], [4.685, 1.965, 11.478], [8.265, 1.59, 6.276], [4.175, 8.242, 9.081], [0.632, 6.878, 10.544], [4.504, 2.989, 10.258], [7.656, 10.411, 9.989], [0.289, 7.352, 5.24], [3.415, 0.221, 6.101], [9.818, 6.119, 11.114], [2.892, 8.839, 9.868], [9.588, 9.929, 8.104], [7.448, 6.725, 12.457], [4.8, 0.43, 10.963], [9.292, 9.942, 12.08], [7.849, 1.303, 7.855], [10.303, 8.498, 8.154], [2.657, 5.803, 8.414], [1.509, 5.926, 9.568], [7.112, 9.356, 7.472], [8.732, 4.411, 6.267], [4.313, 8.902, 7.651], [8.168, 8.371, 5.239], [0.935, 1.666, 9.318], [1.96, 10.251, 11.833], [0.148, 8.143, 9.668], [4.19, 2.051, 7.791], [7.878, 3.098, 5.774], [4.246, 9.769, 18.738], [7.813, 5.726, 20.391], [0.706, 5.844, 20.319], [7.74, 3.02, 20.004], [0.756, 4.09, 24.013], [1.723, 3.136, 15.327], [4.257, 4.09, 24.013], [0.757, 9.339, 24.014], [9.509, 1.681, 22.004], [0.783, 3.082, 20.015], [4.348, 2.12, 16.003], [7.757, 9.338, 24.013], [7.406, 5.556, 14.063], [4.251, 4.618, 18.685], [5.987, 7.252, 19.982], [4.258, 9.338, 24.013], [2.4, 7.272, 19.832], [6.008, 9.656, 22.194], [6.006, 1.683, 22.004], [9.508, 9.655, 22.193], [7.69, 8.28, 19.807], [10.449, 8.446, 16.875], [0.69, 4.634, 18.617], [2.506, 8.188, 23.584], [4.254, 6.898, 23.951], [6.082, 5.761, 18.628], [9.508, 2.939, 23.586], [5.826, 0.422, 18.336], [4.258, 5.524, 22.483], [7.76, 4.089, 24.014], [7.76, 6.897, 23.954], [4.259, 1.649, 23.96], [9.359, 7.249, 20.013], [2.507, 4.408, 22.195], [4.274, 8.353, 20.194], [2.566, 8.638, 18.283], [9.508, 4.403, 22.191], [6.008, 2.938, 23.587], [9.508, 8.188, 23.585], [7.773, 0.6, 20.366], [0.758, 6.897, 23.958], [4.259, 0.276, 22.488], [2.502, 6.934, 22.0], [4.255, 5.819, 20.348], [0.758, 1.648, 23.959], [4.245, 0.515, 20.393], [7.789, 4.47, 18.658], [0.875, 9.924, 18.168], [2.509, 1.686, 22.005], [2.727, 0.686, 18.324], [9.484, 1.781, 19.808], [2.508, 2.94, 23.588], [0.855, 0.511, 20.232], [0.502, 8.341, 19.641], [2.471, 1.939, 19.931], [6.009, 4.406, 22.195], [6.008, 6.932, 22.002], [6.065, 1.748, 19.81], [7.323, 4.873, 16.473], [9.519, 3.362, 18.222], [9.395, 5.957, 18.416], [7.759, 0.274, 22.486], [0.757, 5.525, 22.484], [9.652, 0.514, 18.252], [2.394, 3.278, 18.018], [7.758, 1.647, 23.956], [0.759, 0.276, 22.487], [6.04, 3.261, 18.132], [7.76, 5.523, 22.484], [9.511, 6.931, 22.002], [6.008, 8.189, 23.583], [2.509, 9.66, 22.196], [6.06, 6.876, 14.896], [5.998, 3.221, 16.024], [7.292, 2.009, 15.705], [7.726, 9.735, 18.065], [1.232, 0.605, 16.371], [2.516, 5.771, 18.509], [9.61, 1.923, 16.33], [9.666, 6.808, 16.51], [7.815, 7.394, 16.992], [4.634, 5.177, 16.687], [7.003, 0.793, 13.842], [3.409, 1.937, 12.525], [5.944, 4.115, 14.41], [5.344, 8.112, 17.798], [9.125, 6.37, 14.773], [0.534, 5.509, 16.679], [6.036, 6.672, 16.723], [4.236, 3.028, 19.938], [2.539, 5.279, 15.635], [2.473, 2.033, 16.461]]}, "run_times": ["melt and quench of 2 cells with the learned potential PET-MAD, 64 runs (164 atoms): 2,143 to 8,063 s each on 4 vCPUs (AMD EPYC, Intel Xeon).", "r²SCAN relaxation, 127 runs (164 atoms): 98 to 1,112 s each on 16 vCPUs (AMD EPYC, Intel Xeon).", "HSE06 single point, 3 runs (164 atoms): 463 to 929 s each on 16 vCPUs (AMD EPYC, Intel Xeon)."]}